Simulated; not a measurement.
{"material": "amorphous Si₆₇Ge₁₈Na₁₅ oxide", "family": "silicate glasses and oxynitrides", "design": {"base": "Si", "second": "Ge", "second_percent": 18, "third": "Na", "third_percent": 15, "fourth": null, "fourth_percent": 0, "nitrogen": 0}, "nominal_atomic_percent": {"Ge": 6.49, "Na": 5.41, "O": 63.96, "Si": 24.14}, "method": "One cell of this glass, which learned potentials quenched from the melt and DFT then relaxed. One cell's values scatter about the glass's. Springs kept the hot anions from pairing. So fast a quench leaves more disorder than a real glass has, and the composition may really crystallise or unmix. VASP then calculated the cells in r²SCAN+rVV10 at one k-point, without spin. A cell counts as relaxed if no force is over 0.15 eV/Å. A learned potential proposes how the ions follow a strain or a field, and directions in which it slides are pinned. That can leave one cell's modulus a fifth too high. The moduli are Voigt's averages, an upper bound. Neighbours are counted within 1.32 times the cation's usual distance to its three nearest anions, and their means are over the cations. The mean bond length averages each kind of bond's median. The formation energy is from the elements' crystals and molecules, whose runs had their own cutoff and k-meshes, with no correction. The electrons' responses are plain r²SCAN's. The spectrum is of independent electrons on a finer mesh, with the empty bands raised by HSE06's shift. Tauc's line is fitted where α is 30,000 to 200,000 per cm, and no gap is given where it ends well below the cells' lowest transitions. The index is at 633 nm, from ε∞ in a finite field, with that spectrum's dispersion.", "check_against_measurements": {"summary": "Against measurements on dense films and bulk glasses of oxides and oxynitrides, this method's mean error, and its root-mean-square error in a change, were: density 1% low and 5% (45 cases); Young's modulus 18% low and 21% (29 cases); index 1% high and 3% (34 cases); dielectric constant κ 3% low and 37% (76 cases); Tauc gap 13% low and 23% (31 cases, and 1 with no value). Over amorphous materials of all sorts, they were 1% high and 2% for 50 bond lengths, and 1% high and 13% for 53 coordination numbers. No formation energy or thermal conductivity was compared.", "properties": {"density": {"bar": "met", "least_change_taken_as_resolved": "12%"}, "Young's modulus": {"bar": "missed, with an error in a change of 21% (23% among films), against a bar of 11% and 64% for predicting no change", "least_change_taken_as_resolved": "26%"}, "refractive index": {"bar": "missed, with an error in a change of 4.1% among films, against a bar of 3.5% and 19% for predicting no change", "least_change_taken_as_resolved": "7%"}, "dielectric constant κ": {"bar": "missed, with an error in a change of 37% (45% among films), against a bar of 15% and 90% for predicting no change", "least_change_taken_as_resolved": "57%"}, "Tauc gap": {"bar": "missed, with an error in a change of 23%, against a bar of 9% and 39% for predicting no change", "least_change_taken_as_resolved": "26%"}, "mean bond length": {"bar": "missed, with an error in a change of 2.7% among films, against a bar of 2% and 22% for predicting no change", "least_change_taken_as_resolved": "4%"}, "mean coordination number": {"bar": "missed, with an error in a change of 13% (15% among films), against a bar of 10% and 69% for predicting no change", "least_change_taken_as_resolved": "17%"}}}, "atoms_in_the_cell": {"Ge": 6, "Na": 6, "O": 65, "Si": 25}, "density_g_per_cm3": 2.489, "youngs_modulus_gpa": 51.679, "mean_coordination": 4.081, "mean_bond_length_angstrom": 1.777, "formation_energy_ev_per_atom": -2.672, "bulk_modulus_gpa": 35.54, "shear_modulus_gpa": 20.546, "failures": [], "structure_from_the_learned_potential": {"cubic_cell_side_angstrom": 11.578, "positions_angstrom": {"Ge": [[8.159, 4.608, 5.758], [11.226, 5.655, 0.397], [9.581, 7.555, 5.68], [9.313, 7.258, 9.934], [7.052, 5.095, 8.567], [6.673, 5.565, 3.223]], "Na": [[10.175, 2.884, 3.605], [7.958, 0.429, 2.102], [10.382, 4.641, 8.527], [0.548, 8.729, 11.293], [3.089, 10.005, 4.268], [9.03, 2.087, 7.269]], "O": [[6.161, 4.447, 9.905], [7.853, 5.138, 2.039], [2.023, 1.811, 9.798], [1.393, 7.925, 8.067], [10.668, 7.272, 7.015], [4.558, 2.454, 10.582], [10.166, 10.552, 3.905], [3.647, 3.16, 8.232], [3.972, 7.817, 3.794], [5.699, 10.979, 6.219], [0.869, 11.488, 5.819], [7.769, 11.307, 4.62], [2.896, 9.701, 6.793], [10.883, 11.484, 1.558], [2.91, 0.748, 4.359], [9.862, 10.045, 11.193], [7.253, 2.072, 10.267], [9.827, 11.577, 6.291], [7.3, 10.899, 8.314], [3.98, 2.925, 3.202], [6.192, 8.543, 8.454], [8.833, 9.139, 5.709], [8.716, 7.774, 11.5], [4.356, 2.537, 5.725], [0.259, 0.086, 10.739], [8.239, 2.532, 2.527], [2.915, 4.545, 1.458], [3.89, 7.52, 7.847], [8.835, 3.595, 0.138], [5.661, 1.457, 7.777], [8.472, 6.021, 8.935], [1.442, 7.266, 3.235], [5.625, 9.754, 3.969], [1.346, 6.328, 0.083], [1.123, 10.867, 3.36], [7.238, 9.745, 10.658], [8.74, 8.626, 8.809], [11.394, 8.936, 2.147], [9.577, 3.716, 5.59], [5.453, 0.812, 3.989], [8.118, 9.889, 1.634], [10.229, 5.774, 10.614], [6.621, 7.296, 3.54], [2.033, 10.854, 9.049], [8.33, 6.395, 5.774], [7.559, 3.968, 7.33], [10.983, 7.928, 9.556], [9.668, 2.748, 9.278], [5.923, 6.022, 7.638], [4.639, 10.739, 8.563], [5.564, 7.976, 5.905], [11.268, 9.812, 7.526], [6.775, 4.569, 4.658], [3.17, 0.774, 7.216], [9.383, 1.067, 11.361], [2.625, 4.271, 10.432], [5.112, 5.275, 2.524], [3.0, 5.303, 4.016], [10.815, 6.346, 1.946], [0.444, 1.883, 3.994], [2.314, 7.34, 5.686], [6.32, 3.337, 0.775], [10.584, 7.505, 4.262], [0.464, 4.08, 0.511], [0.061, 0.765, 8.171]], "Si": [[11.256, 10.462, 2.729], [4.22, 2.031, 7.239], [8.41, 9.377, 0.199], [5.46, 7.529, 7.465], [6.163, 11.111, 4.689], [3.17, 10.882, 7.899], [6.073, 3.06, 10.778], [1.251, 0.637, 4.375], [8.861, 2.415, 10.57], [9.148, 10.614, 5.133], [5.888, 11.425, 7.77], [11.396, 8.291, 8.049], [5.51, 8.156, 4.305], [7.393, 9.435, 9.086], [2.686, 6.872, 4.182], [7.833, 3.584, 1.443], [1.935, 4.783, 0.223], [1.075, 0.555, 9.44], [3.765, 4.475, 2.816], [4.165, 1.78, 4.303], [10.45, 11.491, 11.571], [2.625, 8.097, 7.08], [11.436, 7.48, 2.913], [11.319, 11.317, 6.946], [3.22, 2.916, 9.789]]}}, "structure_relaxed_by_dft": {"cubic_cell_side_angstrom": 11.561, "positions_angstrom": {"Ge": [[8.139, 4.596, 5.755], [11.179, 5.625, 0.402], [9.55, 7.543, 5.69], [9.299, 7.244, 9.924], [7.033, 5.081, 8.556], [6.667, 5.558, 3.209]], "Na": [[10.203, 2.969, 3.593], [7.999, 0.422, 2.127], [10.37, 4.652, 8.468], [0.66, 8.65, 11.278], [3.091, 9.989, 4.214], [9.027, 2.088, 7.244]], "O": [[6.146, 4.451, 9.909], [7.852, 5.14, 2.021], [2.025, 1.806, 9.785], [1.389, 7.927, 8.066], [10.644, 7.256, 7.022], [4.55, 2.451, 10.567], [10.158, 10.516, 3.909], [3.635, 3.177, 8.214], [3.961, 7.8, 3.792], [5.708, 10.984, 6.211], [0.863, 11.468, 5.806], [7.761, 11.297, 4.595], [2.897, 9.69, 6.765], [10.856, 11.457, 1.556], [2.911, 0.741, 4.359], [9.828, 10.024, 11.172], [7.246, 2.075, 10.239], [9.801, 0.01, 6.283], [7.299, 10.895, 8.315], [3.966, 2.915, 3.177], [6.192, 8.53, 8.442], [8.8, 9.13, 5.713], [8.696, 7.75, 11.496], [4.353, 2.548, 5.706], [0.258, 0.079, 10.722], [8.262, 2.539, 2.536], [2.902, 4.55, 1.454], [3.885, 7.516, 7.847], [8.831, 3.591, 0.128], [5.653, 1.475, 7.775], [8.454, 6.016, 8.906], [1.43, 7.243, 3.232], [5.609, 9.746, 3.964], [1.315, 6.32, 0.087], [1.121, 10.845, 3.351], [7.219, 9.72, 10.653], [8.739, 8.619, 8.796], [11.367, 8.905, 2.14], [9.583, 3.734, 5.6], [5.45, 0.82, 3.971], [8.107, 9.86, 1.657], [10.204, 5.749, 10.585], [6.618, 7.289, 3.536], [2.027, 10.837, 9.023], [8.292, 6.387, 5.781], [7.529, 3.942, 7.322], [10.97, 7.923, 9.564], [9.667, 2.748, 9.249], [5.906, 6.005, 7.62], [4.635, 10.729, 8.549], [5.557, 7.973, 5.897], [11.241, 9.797, 7.507], [6.761, 4.55, 4.641], [3.166, 0.785, 7.2], [9.365, 1.063, 11.336], [2.609, 4.271, 10.416], [5.106, 5.268, 2.511], [2.998, 5.283, 4.021], [10.784, 6.306, 1.963], [0.449, 1.887, 3.978], [2.302, 7.316, 5.689], [6.324, 3.316, 0.783], [10.567, 7.483, 4.277], [0.452, 4.057, 0.52], [0.058, 0.77, 8.156]], "Si": [[11.237, 10.433, 2.724], [4.215, 2.046, 7.222], [8.39, 9.352, 0.216], [5.454, 7.519, 7.454], [6.155, 11.104, 4.676], [3.168, 10.871, 7.874], [6.064, 3.055, 10.767], [1.25, 0.636, 4.365], [8.856, 2.41, 10.541], [9.13, 10.6, 5.127], [5.888, 11.424, 7.766], [11.373, 8.284, 8.052], [5.498, 8.146, 4.298], [7.388, 9.426, 9.077], [2.674, 6.854, 4.183], [7.839, 3.578, 1.441], [1.918, 4.78, 0.225], [1.071, 0.554, 9.425], [3.757, 4.469, 2.808], [4.157, 1.78, 4.288], [10.43, 11.465, 11.55], [2.619, 8.087, 7.073], [11.405, 7.454, 2.917], [11.296, 11.303, 6.933], [3.213, 2.921, 9.772]]}}, "run_times": ["melt and quench on the learned potential PET-MAD-S 1.6 (with VASP's single points, to correct its pressure), 6 runs (99 to 102 atoms): 3,555 to 7,208 s each on 4 vCPUs (AMD EPYC, Intel Xeon).", "r²SCAN+rVV10 relaxation in VASP, 6 runs (99 to 102 atoms): 641 to 2,134 s each on 16 vCPUs (AMD EPYC, Intel Xeon).", "r²SCAN response to a field in VASP, 4 runs (99 to 102 atoms): 1,425 to 2,596 s each on 16 vCPUs (AMD EPYC, Intel Xeon).", "r²SCAN response to a field in VASP (again, by damped steps, as the Born charges had missed their sum rule), 3 runs (99 to 102 atoms): 1,392 to 3,235 s each on 16 vCPUs (AMD EPYC, Intel Xeon).", "r²SCAN+rVV10 force constants in VASP, 4 runs (99 to 102 atoms): 775 to 1,438 s each on 16 vCPUs (AMD EPYC, Intel Xeon).", "r²SCAN+rVV10 elastic constants in VASP, 6 runs (99 to 102 atoms): 1,788 to 3,564 s each on 16 vCPUs (AMD EPYC, Intel Xeon).", "HSE06 levels in VASP, 4 runs (99 to 102 atoms): 203 to 271 s each on 16 vCPUs (AMD EPYC).", "r²SCAN optical spectrum in VASP, 4 runs (99 to 102 atoms): 557 to 1,268 s each on 16 vCPUs (AMD EPYC)."]}